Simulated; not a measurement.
{"formula": "AgSn3Te4", "space_group": "P2/c", "property": "Bader charges", "method": {"name": "r²SCAN+rVV10, with Bader's analysis of the density", "program": "our DFT code", "known_error": "In our tests on over 100 crystals, our DFT code's and VASP's mean charges of an element differed by 0.01 e in the median, and by about 0.3 e at most, in perchlorates, where our DFT code's match a calculation with all the electrons."}, "notes": ["A Bader charge is not an oxidation state: in a salt it's usually smaller, and in an alloy it also counts how the atoms share the space.", "Our own script averages the atoms' charges, and gives any maximum of the density on a bond between two like atoms of a non-metal or metalloid to those atoms.", "Electrons between the atoms, as in an electride, count as an atom's unless the density has a maximum there.", "The values leave out spin–orbit coupling."], "structure": {"cell": {"a": 7.548, "b": 8.741, "c": 7.572, "beta": 109.79}, "sites": [["Ag", "2e", 0, 0.1244, 0.25], ["Sn", "2e", 0, 0.6276, 0.25], ["Sn", "2f", 0.5, 0.3717, 0.25], ["Sn", "2f", 0.5, 0.8778, 0.25], ["Te", "4g", 0.2407, 0.1204, 0.9997], ["Te", "4g", 0.2441, 0.3686, 0.4947]], "relaxed_in": "r²SCAN+rVV10", "starting_structure": "a calculated one from the Alexandria database"}, "values": {"mean_charges_e": {"Ag": 0.23, "Sn": 0.69, "Te": -0.57}, "mean_basin_volumes_Å3": {"Ag": 21.3, "Sn": 24.5, "Te": 35.0}}, "ground_state": {"method": "r²SCAN+rVV10", "program": "our DFT code", "energy_above_hull_meV_per_atom": 18, "magnetic_order": "none"}, "run_times": {"this_property": ["Our DFT code, r²SCAN+rVV10 single point with Bader charges (16 atoms, 192 k-points): 49 s on 16 vCPUs (Intel Xeon)."]}}